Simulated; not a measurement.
{"fragment": "SiBrCH3", "formula": "SiCH3Br", "face": "TiSi(210)", "about": "Part of a network of reactions for the thermal atomic layer deposition of TiSi on itself. The slab was cut from the crystal at rev-vdW-DF2's lattice (a = 6.520, b = 3.632, c = 4.994 Å), and is 8.2 Å thick, with its lowest 56% of atoms held and Si outermost. In rev-vdW-DF2 it had the lowest surface energy of 38 endings of 9 low-index faces that aren't polar, each in its smallest cell, at chemical potentials midway between those of the film's equilibria with its two neighbouring solids. In rev-vdW-DF2's tests of this slab with Cl, CO and an adatom, a finer k-mesh than the energies' moved an energy of adsorption by up to 0.005 eV (0.3%), a wider cell (where the site was the same) by 0.006 eV (0.4%), and more held layers by 0.03 eV (1.6%), where the percentages are of those energies' mean size.", "method": "Plane-wave PAW DFT. rev-vdW-DF2 made the structures and vibrations, from starts that learned potentials proposed, and r²SCAN+rVV10, optB88-vdW and RPBE are single points on those structures. optB88-vdW is close kin to rev-vdW-DF2, so their agreement shows little, and RPBE has no dispersion, so it binds large fragments too weakly. A star marks what is adsorbed. Each fragment is alone in its cell on a clean face, where a film that grows is crowded and rough. Energies are electronic, with no zero-point energy unless they say so. The slab is Ti32Si32, with its lowest 36 atoms held, in a cell of 0.97 nm² by 25 Å, with a dipole correction. Its k-mesh is 2×2 shifted for structures and 3×3 shifted for energies, which are extrapolated from a Gaussian smearing of 0.2 eV. Each energy had a search for lower electronic states. rev-vdW-DF2's also tested for a magnet, and the other methods have spin only where it found one. Free molecules and solids were relaxed in rev-vdW-DF2 too, in cells and meshes of their own, and each method has one cutoff for them and the slab. Atoms count as bonded within 1.22 times the sum of their covalent radii plus 0.1 Å, and hollows of different stacking aren't told apart. Wavenumbers are with the slab held still, so by the reduced mass the stretch of a bond to one of its atoms is too low, by up to about half where that atom is much the lighter.", "search": "The learned potential PET-MAD relaxed 112 starts, which were made by docking it at random sites. It then tried 64 changes to the lowest. Another learned potential relaxed 144 more starts. DFT relaxed 5 of the proposed structures.", "known_errors": ["Against 9 binding energies of H, O and small molecules on Ru, Rh and Ir, derived from measurements, the mean absolute error was 0.33 eV (29% of the mean size) in rev-vdW-DF2, 0.49 (43%) in r²SCAN+rVV10, 0.33 (29%) in optB88-vdW and 0.29 (25%) in RPBE. In rev-vdW-DF2, all of them were too strong. RPBE's error is mostly that of NH₃ and two alkanes, which it binds too weakly or not at all. In rev-vdW-DF2, 7 differences between them of over 0.2 eV (0.61 on average) were 25% off, and 100% had the right sign. So rev-vdW-DF2 missed our pass mark (0.2 eV and 25%, with differences under 50% off and 85% right in sign). Trends between faces are barely tested. No measured case had a halogen, a precursor or a large ligand, or was on Mo or a compound.", "A random 75 early fragments were searched again, about three times as hard and from another seed. In rev-vdW-DF2 that found a state over 0.1 eV lower (3% of a mean formation energy) in 6 of them, by at most 0.8 eV. The larger ones among them had had about 50 to 65 starts on PET-MAD, where later ones have 112."], "first_starts_that_became_something_else_on_PET-MAD": {"SiCH3* + Br*": 19}, "formation_energy_eV": {"reaction": "CH4(g) + SiH4(g) + HBr(g) → SiBrCH3* + 3 H2(g)", "rev-vdW-DF2": -1.56, "r²SCAN+rVV10": -1.5, "optB88-vdW": -1.54, "RPBE": -0.61, "range": "0.95 eV, 73% of their mean size (0.06 eV without RPBE)", "signs": "agree"}, "in_rev-vdW-DF2": {"bonded": "Si to 1 Si and 2 Ti; Br to 1 Ti", "bonds_to_the_slab_Å": {"Si5–Si(s)": [2.45], "Si5–Ti(s)": [2.47, 3.03], "Br6–Ti(s)": [2.65]}, "own_bonds_Å": {"C1–H2": 1.1, "C1–H3": 1.1, "C1–H4": 1.1, "C1–Si5": 1.89, "Si5–Br6": 2.47}, "bader_charge_e": -0.39, "bader_charges_e": {"C1": -0.7, "H2": 0.03, "H3": 0.02, "H4": 0.03, "Si5": 0.83, "Br6": -0.61}, "work_function_eV": {"clean": 4.59, "with_it": 4.36}, "d_band_centre_of_the_bonded_atoms_when_clean_eV": 1.05, "largest_move_of_a_slab_atom_Å": 0.19, "wavenumbers_cm-1": "48 63 85 120 155 173 195 216 269 664 740 760 1212 1389 1397 2936 3011 3035", "poses_and_their_eV_above_it_on_the_structures_mesh": [["Si to 1 Si and 2 Ti; Br to 1 Ti", 0.0], ["Si to 1 Si and 2 Ti; Br to 1 Ti", 0.05], ["Si to 2 Si and 2 Ti; Br to 1 Ti", 0.14], ["Si to 1 Si and 2 Ti; Br to 1 Ti", 0.16], ["Si to 1 Si and 1 Ti; Br to 1 Ti", 0.27]], "structure_Å": "C1 0.00 0.00 3.05; H2 0.38 -0.93 3.49; H3 0.85 0.66 2.80; H4 -0.64 0.51 3.79; Si5 -1.00 -0.31 1.47; Br6 -2.38 -2.15 2.36; Ti(s) -1.41 0.51 -0.82; Ti(s) -2.04 -2.58 -0.23; Si(s) 0.40 -1.67 -0.01"}, "run_times": ["a search for a fragment's poses with the learned potential PET-MAD (70 atoms): 409 s on 16 vCPUs (AMD EPYC).", "relaxations with a learned potential, and not DFT (70 atoms): 9 s on one shared H100.", "rev-vdW-DF2 relaxation of a slab, 6 runs (64 to 70 atoms): 52 to 304 s each on 16 vCPUs (AMD EPYC, Intel Xeon).", "rev-vdW-DF2 single point on a slab, with a search for lower electronic states, 3 runs (64 to 70 atoms): 60 to 337 s each on 16 vCPUs (AMD EPYC, Intel Xeon).", "r²SCAN+rVV10 single point on a slab, with a search for lower electronic states, 2 runs (64 to 70 atoms): 146 to 346 s each on 16 vCPUs (Intel Xeon).", "optB88-vdW single point on a slab, with a search for lower electronic states, 2 runs (64 to 70 atoms): 64 to 72 s each on 16 vCPUs (Intel Xeon).", "RPBE single point on a slab, with a search for lower electronic states, 2 runs (64 to 70 atoms): 32 to 121 s each on 16 vCPUs (Intel Xeon).", "rev-vdW-DF2 force constants of an adsorbate by finite differences in the DFT code (70 atoms): 514 s on 16 vCPUs (AMD EPYC)."]}